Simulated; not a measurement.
{"formula": "LiGe2VO6", "space_group": "P2_1/c", "property": "orbital make-up of the electronic states", "method": {"name": "r²SCAN+U (U = 1 eV on V), with Löwdin's projections of the states", "program": "our DFT code", "known_error": "In our tests on eleven compounds of Cr to Ni, VASP's U, which acts on other orbitals than our DFT code's, gave the d states 1 to 9 points more of the valence edge, in one made the lowest empty state another band's, and moved the d states' centre up by up to 0.4 eV and the anion's p down by up to 0.6 in the five where those were compared, while another choice of orbitals often changes a share by 10 to 60% of itself."}, "notes": ["Our DFT code projects the states on free atoms' orbitals, made orthogonal by Löwdin's method, and our own script averages over energy, so counts and shares are approximate.", "A shell's centre is the mean energy of the middle 80% of its filled states, over all its element's atoms, and its marks are the means around their 10% and 90% points. Its count includes its share of the bonds, so a formally empty shell has one too.", "What a shell has below the lowest energy that is counted, as in the 2s bands of N, O and F, is left out, so its count can be short.", "Energies are from the valence-band top, and states are counted down to −12 eV, or −17 for Ge 4s. A shell may have gaps between its marks, so its centre is a mean and needn't be a level. Weight in a distant band can pull a mark far out, and the centre too.", "The U lowers the filled states of the shell that it acts on and raises the empty ones, so these figures depend on its size.", "The shares of the highest filled and the lowest empty state are means over any states that are degenerate with them. Those within 0.3 eV can differ, since a flatter band nearby can outweigh that state.", "The rest of the states lies in shells that aren't named, such as most elements' outer s, or in no orbital, as between the atoms. Most metals' empty p shells aren't projected on, so their neighbours' counts and shares take in part of that weight.", "The remaining notes are on the crystal's structure and ground state.", "In our tests on oxides, the gap in r²SCAN with a U missed measured ones by 0.5 eV on average, and was about as often too wide as too narrow.", "r²SCAN+U can choose the wrong magnetic order, or give one to a crystal that really has none."], "caution": "The crystal's structure or ground state is in some doubt; see the notes after the results.", "values": {"filled_shells": {"Ge 4s": {"electrons_per_atom": 0.5, "centre_eV": -9.05, "lower_mark_eV": -10.1, "upper_mark_eV": -6.7}, "Ge 4p": {"electrons_per_atom": 1.0, "centre_eV": -5.96, "lower_mark_eV": -7.5, "upper_mark_eV": -3.9}, "V 3d": {"electrons_per_atom": 3.1, "centre_eV": -2.11, "lower_mark_eV": -6.0, "upper_mark_eV": 0.0}, "O 2p": {"electrons_per_atom": 5.1, "centre_eV": -4.22, "lower_mark_eV": -7.3, "upper_mark_eV": -2.4}}, "shares_within_0.3_eV_of_the_valence_band_top_percent": {"V 3d": 78, "O 2p": 19, "Ge 4p": 1, "Ge 4s": 1, "the rest": 2}, "shares_within_0.3_eV_of_the_conduction_band_bottom_percent": {"V 3d": 83, "O 2p": 11, "Ge 4s": 2, "Ge 4p": 2, "the rest": 2}, "shares_of_the_highest_filled_state_percent": {"V 3d": 75, "O 2p": 22, "Ge 4p": 1, "the rest": 1}, "shares_of_the_lowest_empty_state_percent": {"V 3d": 82, "O 2p": 10, "Ge 4s": 4, "Ge 4p": 1, "the rest": 3}}, "structure": {"cell": {"a": 9.865, "b": 8.745, "c": 5.391, "beta": 108.09}, "sites": [["Li", "4e", 0.2446, 0.0103, 0.2857], ["Ge", "4e", 0.0534, 0.1594, 0.7339], ["Ge", "4e", 0.4537, 0.1569, 0.7129], ["V", "4e", 0.2482, 0.6572, 0.2899], ["O", "4e", 0.1114, 0.1873, 0.4575], ["O", "4e", 0.1348, 0.503, 0.3938], ["O", "4e", 0.1343, 0.6671, 0.8867], ["O", "4e", 0.3596, 0.6651, 0.6847], ["O", "4e", 0.3799, 0.5212, 0.2061], ["O", "4e", 0.3831, 0.2083, 0.3808]], "relaxed_in": "r²SCAN+U (U = 1 eV on V)", "starting_structure": "a measured one from the Crystallography Open Database"}, "ground_state": {"method": "r²SCAN+U", "program": "our DFT code", "energy_above_hull_meV_per_atom": 0, "magnetic_order": "antiferromagnetic"}, "notes_on_the_results": {"notes": ["The remaining notes are on the crystal's structure and ground state.", "The electrons with a U may settle in several states, and this is the lowest that a search found in this cell."]}, "run_times": {"this_property": ["Our DFT code, r²SCAN+U single point with density of states (40 atoms, 45 k-points, 462-point k-mesh for the density of states, spin-polarised): 13 min on 16 vCPUs (AMD EPYC)."]}}